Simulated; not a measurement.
{"formula": "SrAlO(BO3)", "space_group": "Pccn", "property": "elastic stiffness", "method": {"name": "r²SCAN, from the stresses under strains of about 1% with the atoms relaxed, at 0 K", "program": "dft", "known_error": "In our tests of r²SCAN on semiconductors and insulators without moments, the bulk modulus was typically 6% from the measured one (167 crystals), and the shear modulus 4%, mostly too high (57)."}, "notes": ["The constants are the independent ones, in Voigt's notation, with x along a and y in the plane of a and b.", "The first three moduli are a polycrystal's, as Hill's means of Reuss's and Voigt's bounds, and they give the sound speeds and the Debye temperature. The hydrostatic bulk modulus is a single crystal's, in the limit of zero pressure. The minimum conductivity is Cahill's estimate of what vibrations alone would carry in the same solid fully disordered, at high temperature, and isn't the crystal's.", "An elastically stable crystal can still have unstable vibrations.", "The remaining notes are on the crystal's structure and ground state.", "A crystal with this formula and space group has been made, but this one began from another, predicted structure, and needn't have the same arrangement of atoms.", "The gap in r²SCAN is typically 20 to 30% too narrow, by our tests."], "values": {"bulk_modulus_GPa": 66.9, "shear_modulus_GPa": 27.7, "young_modulus_GPa": 73.0, "poisson_ratio": 0.32, "elastically_stable": true, "elastic_constants_GPa": {"C11": 141, "C12": 69.5, "C13": 44.3, "C22": 84.9, "C23": 19.2, "C33": 148, "C44": 14.5, "C55": 38.5, "C66": 23.0}, "density_g_per_cm3": 3.27, "hydrostatic_bulk_modulus_GPa": 62.7, "bulk_modulus_bounds_GPa": [62.7, 71.1], "shear_modulus_bounds_GPa": [24.1, 31.2], "universal_anisotropy_index": 1.6, "bulk_over_shear_modulus": 2.42, "young_moduli_along_x_y_z_GPa": [78.0, 50.5, 134], "linear_compressibilities_along_x_y_z_per_TPa": [0.35, 10.3, 5.31], "longitudinal_sound_speed_km_per_s": 5.63, "transverse_sound_speed_km_per_s": 2.91, "mean_sound_speed_km_per_s": 3.26, "debye_temperature_K": 405, "minimum_lattice_thermal_conductivity_W_per_m_K": 1.1}, "structure": {"cell": {"a": 8.871, "b": 15.18, "c": 5.716}, "sites": [["Sr", "8e", 0.1148, 0.1483, 0.1064], ["Al", "8e", 0.2411, 0.551, 0.1368], ["B", "8e", 0.0223, 0.6419, 0.8777], ["O", "8e", 0.0787, 0.6154, 0.0925], ["O", "8e", 0.1003, 0.6207, 0.6754], ["O", "8e", 0.1096, 0.1875, 0.635], ["O", "8e", 0.2274, 0.0137, 0.8883]], "relaxed_in": "r²SCAN", "starting_structure": "a calculated one from the Open Quantum Materials Database"}, "ground_state": {"method": "r²SCAN", "program": "dft", "energy_above_hull_meV_per_atom": 1, "magnetic_order": "none"}, "run_times": {"this_property": ["r²SCAN relaxation in a fixed cell for the elastic constants, 7 runs (56 atoms, 30 k-points): from 31 s (2 steps) to 2.0 min (5 steps) on 16 vCPUs (Intel Xeon), summing to 9.2 min."]}}